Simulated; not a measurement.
{"formula": "Cu2AuGa", "space_group": "Pmmn", "property": "electric field gradients and quadrupole couplings", "method": {"name": "r²SCAN", "program": "dft", "known_error": "These runs use's own PAW data, which differ from the ground state's."}, "notes": ["The gradients are for atoms at rest. Vzz is the tensor's principal value of largest size. A coupling is the size of eQVzz/h, for the isotope's tabulated quadrupole moment Q (Stone, IAEA, INDC(NDS)-0833, 2021).", "Spin–orbit coupling is left out, which can move the gradients at and beside Au. In our tests it moved some heavy elements' by next to nothing, and Bi's in Bi₂Se₃ by over half."], "caution": "Some of these results are doubtful; see the notes after them.", "structure": {"origin_choice": 2, "cell": {"a": 4.28, "b": 5.405, "c": 4.773}, "sites": [["Cu", "4e", 0.25, 0.005, 0.1507], ["Au", "2a", 0.25, 0.25, 0.6498], ["Ga", "2b", 0.25, 0.75, 0.6928]], "relaxed_in": "r²SCAN", "starting_structure": "a calculated one from the Open Quantum Materials Database"}, "values": {"sites": {"Cu": {"Vzz_1e21_V_per_m2": -0.79, "asymmetry": 0.6, "isotope": "63Cu", "quadrupole_coupling_size_MHz": 4.2, "highest_NQR_line_MHz": 2.22}, "Au": {"Vzz_1e21_V_per_m2": -10.6, "asymmetry": 0.32, "Vzz_axis": "along c", "isotope": "197Au", "quadrupole_coupling_size_MHz": 140, "highest_NQR_line_MHz": 71.1}, "Ga": {"Vzz_1e21_V_per_m2": -2.4, "asymmetry": 0.94, "isotope": "69Ga", "quadrupole_coupling_size_MHz": 9.94, "highest_NQR_line_MHz": 5.66}}}, "ground_state": {"method": "r²SCAN", "program": "dft", "energy_above_hull_meV_per_atom": 6, "magnetic_order": "none"}, "notes_on_the_results": {"notes": ["By Löwdin's projections in the DFT code, Au's d orbitals hold 9.65 electrons, and dxy + dx²−y² − (dxz + dyz)/2 − dz² is −0.02, with z along the axis of Vzz. These counts move charge from anions to cations, so they compare only between sites with like neighbours, and to about 0.03 electron. A positive imbalance makes Vzz more positive, but uneven p orbitals, which aren't counted, often outweigh it.", "The gradient at Au is less sure than the known error says. Those of linear gold(I) were 11 to 38% too small, and those of square-planar gold(III) up to 1.9 mm/s off, most of all where the measured one is near zero.", "At Cu and Ga, a coarser mesh of k-points may change the gradient by up to a quarter, or by 0.04 × 10²¹ V/m² where it is small.", "Where the asymmetry is near 1, Vzz's sign and axis say little."]}, "run_times": {"this_property": ["r²SCAN single point with electric field gradients (8 atoms, 3,600 k-points): 69 s on 4 vCPUs (Intel Xeon).", "r²SCAN single point with electric field gradients on a coarser k-mesh as a check (8 atoms, 1,760 k-points): 15 s on 4 vCPUs (AMD EPYC).", "r²SCAN single point (8 atoms, 784 k-points): 38 s on 4 vCPUs (AMD EPYC).", "Together these used 8.1 vCPU-minutes."]}}